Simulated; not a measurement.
{"film": "amorphous In–Zn oxide (In:Zn = 2:1)", "defect": "an oxygen vacancy", "method": "Plane-wave PAW DFT in VASP 6.6.1, with the potentials In_d, Ga_d_GW, Zn, O and H, at 450 eV, in a periodic amorphous cell of about 72 metal atoms, made self-consistent at the one k-point (¼, ¼, ¼). Each run begins with a rough one in PBEsol, which in a charged cell gives a BRMIX warning, as it starts from neutral atoms. Every run is a single point at a structure that r²SCAN relaxed in our DFT code, in a cell that a learned potential had quenched. A defect's structure is a minimum from a search about one site. It needn't be the lowest there, nor its charge the stable one. The cell has one defect for about 100 O, and a uniform background cancels any charge. Its O are matched to the perfect film's by the least movement, which also names any vacant site, and a distance from the defect is from the nearest of that site and its H. The O K edge is the absorption of X-rays by one O's 1s electron, in the dipole approximation, as the mean of three polarisations. The cell is made self-consistent, without spin, with a whole 1s electron or half of one taken from that O and from the cell, in the meta-GGA r²SCAN or LAK. With that density held, the empty levels are found at four special k-points. A line's energy is its level, plus the cost in total energy of the whole hole in the same functional, plus one constant for each method, which puts crystalline ZnO's highest peak at 537.6 eV, the median of seven published spectra, which span 1.1 eV. Lines are Gaussians, 1 eV wide at half height, and there are no vibrations or excitations of a second electron. Everything is for 528 to 548 eV. The edge is where the cross-section first reaches 0.25 Mb, the mean energy is weighted by it, and a peak is a maximum that stands out by 3% of the highest. An initial-state shift is the depth of r²SCAN's 1s level with no hole, less the mean in the perfect cell. For that, the levels of the half of the atoms that lie furthest from the defect are aligned with the perfect cell's. The O is the hydroxyl's, or at a vacancy the one within 4 Å whose level the vacancy changes most, up or down. It's compared with the O at the same site of the perfect film. A film's spectrum would be the mean over all its O. The initial-state shifts aren't corrected for the charged defect's periodic images or background. In, Ga and Zn count as bonded to O within 2.65, 2.35 and 2.5 Å, and to H within 2.45, 2.2 and 2.25, and H to O within 1.3.", "film's_making": "The film is modelled by 8 cubic, periodic and stoichiometric cells of 168 atoms, with no surface and no hydrogen of their own. A learned potential cooled each from a melt, at 30 K/ps from 1,900 to 700 K, at no pressure. Most compositions were cooled more slowly, but those like this one then tend to crystallise. r²SCAN relaxed the cells to zero pressure, though a cube keeps a shear stress of about 1 GPa, and aged them: it put a vacancy (neutral, and +2) or a proton at each O, or a hydride beside each metal atom, relaxed, undid that and relaxed again, and kept any form that was over 0.04 eV lower with no O–O or metal–metal bond. A wider search can still find lower ones. A sputtered or ALD film isn't made so, and its structure may differ.", "known_errors": "At three sites in r²SCAN with a whole hole, a 3×3×3 mesh in place of the four k-points changed the cross-section by 1% on average, and moved the edge and peaks by at most 0.1 eV, though a faint peak can come or go. No larger cell was tried, and no second code has repeated a spectrum.", "lab_check": "Six measured peaks of crystalline β-Ga₂O₃, In₂O₃ and Mg(OH)₂ were compared with our nearest ones. On the scale that we had fixed beforehand, from the highest peaks of ZnO and MgO, r²SCAN's with a whole hole were 1.0 eV off on average, or 30% of the peaks' spacing, which misses our bar of 15%. That matched different peaks of MgO, so after seeing the spectra we set the scale here on ZnO alone. On it the miss is 0.5 eV (15%) with a whole hole in either functional, which is no fresh test. Half a hole does as well on the oxides, but gives no separate first peak in the hydroxide. The heights weren't checked, and we found no measured spectrum of a film like these or of a defect.", "series": "O K edges: oxygen vacancies in amorphous In–Zn oxide (In:Zn = 2:1)", "cell": {"name": "cell 1, site 108", "atoms_with_no_defect": "In48 Zn24 O96", "side_Å": 13.05, "film's_density_g/cm³": 6.48}, "charge": "+2", "metals_about_the_vacant_site_in_the_perfect_film": "InZn3", "atoms_within_4_Å_of_the_defect_or_described_below,_by_their_numbers_in_this_cell,_xyz_in_Å": "the vacant site: 0.00 0.00 0.00; O 164: 0.99 -1.59 0.04; Zn 66: -0.76 -1.62 0.88; Zn 56: 1.36 -0.27 -1.43; Zn 65: 0.76 0.93 1.93; O 97: -0.53 -0.32 2.41; O 120: -2.22 -1.05 -0.47; In 34: -2.48 0.95 -0.09; O 115: -0.46 -0.84 -2.80; O 143: 3.12 0.41 -0.29; O 103: -1.56 2.72 0.48; O 125: 1.29 1.48 -2.59; O 149: 1.60 2.46 1.42; In 30: 2.95 -1.19 1.01; O 96: -1.97 1.71 -2.20; O 160: 2.14 -0.28 2.65; Zn 70: -0.58 1.01 -3.40; O 166: -3.24 0.88 1.92; O 150: -2.09 -2.80 1.71; Zn 68: 0.23 3.77 1.02; O 118: 2.52 -1.19 -2.77; In 31: -2.50 -1.41 -2.70; Zn 71: -1.31 3.45 -1.42", "O": "atom 120", "is": "the most changed O within 4 Å", "neighbours_(and_how_many_O_each_metal_has)": "Zn at 2.05 Å (4 O), In at 2.05 Å (5 O), Zn at 2.07 Å (4 O), In at 2.28 Å (5 O)", "from_the_defect_Å": 2.5, "in_the_perfect_film": "Zn at 1.97 Å (4 O), In at 2.05 Å (6 O), In at 2.15 Å (5 O), Zn at 2.30 Å (5 O)", "moved_from_there_Å": 0.65, "initial-state_shift_in_r²SCAN_eV": 0.33, "of_which_the_change_from_the_perfect_film_eV": 0.7, "absorption_in_the_perfect_film": {"cross-section_in_Mb_at_every_0.5_eV_from_528_eV": {"r²SCAN, whole hole": "0.00 0.00 0.00 0.00 0.02 0.05 0.13 0.22 0.37 0.61 0.81 0.91 0.86 0.70 0.57 0.62 0.71 0.73 0.76 0.76 0.71 0.72 0.81 0.83 0.80 0.67 0.52 0.47 0.43 0.35 0.28 0.26 0.27 0.27 0.27 0.24 0.24 0.26 0.29 0.30 0.31", "r²SCAN, half a hole": "0.00 0.00 0.00 0.02 0.05 0.11 0.17 0.25 0.41 0.61 0.83 0.96 0.89 0.68 0.62 0.72 0.77 0.81 0.87 0.82 0.80 0.91 0.98 1.06 1.06 0.87 0.74 0.68 0.55 0.42 0.37 0.35 0.35 0.34 0.30 0.28 0.29 0.31 0.32 0.34 0.36", "LAK, whole hole": "0.00 0.00 0.00 0.00 0.02 0.07 0.14 0.23 0.39 0.62 0.81 0.89 0.81 0.64 0.54 0.63 0.72 0.71 0.73 0.72 0.66 0.70 0.78 0.79 0.76 0.64 0.50 0.45 0.42 0.33 0.27 0.25 0.26 0.27 0.26 0.24 0.24 0.26 0.29 0.30 0.32"}, "peaks_in_eV_(and_Mb)": {"r²SCAN, whole hole": "533.6 (0.91), 537.2 (0.77), 539.4 (0.83)", "r²SCAN, half a hole": "533.6 (0.97), 537.0 (0.87), 539.8 (1.09)", "LAK, whole hole": "533.4 (0.89), 537.2 (0.74), 539.3 (0.79)"}, "edge_eV": {"r²SCAN, whole hole": 531.62, "r²SCAN, half a hole": 531.49, "LAK, whole hole": 531.58}, "mean_energy_eV": {"r²SCAN, whole hole": 538.21, "r²SCAN, half a hole": 538.43, "LAK, whole hole": 538.19}}, "absorption_with_the_defect": {"cross-section_in_Mb_at_every_0.5_eV_from_528_eV": {"r²SCAN, whole hole": "0.00 0.00 0.00 0.00 0.02 0.07 0.19 0.36 0.48 0.64 0.79 0.81 0.83 0.82 0.80 0.83 0.83 0.77 0.73 0.72 0.69 0.65 0.62 0.56 0.45 0.39 0.37 0.33 0.34 0.36 0.34 0.36 0.43 0.44 0.37 0.29 0.28 0.31 0.34 0.37 0.42", "r²SCAN, half a hole": "0.00 0.00 0.00 0.01 0.04 0.11 0.24 0.37 0.51 0.71 0.83 0.89 0.88 0.82 0.86 0.95 0.95 0.92 0.95 0.93 0.87 0.85 0.83 0.68 0.57 0.52 0.44 0.42 0.43 0.41 0.41 0.49 0.54 0.48 0.37 0.33 0.34 0.35 0.38 0.42 0.48", "LAK, whole hole": "0.00 0.00 0.00 0.00 0.03 0.09 0.22 0.37 0.47 0.64 0.77 0.80 0.83 0.81 0.79 0.82 0.83 0.75 0.70 0.67 0.64 0.61 0.59 0.53 0.42 0.38 0.36 0.32 0.32 0.35 0.34 0.36 0.43 0.43 0.35 0.28 0.27 0.31 0.34 0.37 0.42"}, "peaks_in_eV_(and_Mb)": {"r²SCAN, whole hole": "534.1 (0.83), 535.8 (0.84), 544.3 (0.45)", "r²SCAN, half a hole": "533.7 (0.90), 535.7 (0.97), 537.1 (0.95), 544.0 (0.54)", "LAK, whole hole": "534.0 (0.83), 535.8 (0.84), 544.2 (0.45)"}, "edge_eV": {"r²SCAN, whole hole": 531.19, "r²SCAN, half a hole": 531.05, "LAK, whole hole": 531.11}, "mean_energy_eV": {"r²SCAN, whole hole": 538.2, "r²SCAN, half a hole": 538.31, "LAK, whole hole": 538.15}}, "change_from_the_perfect_film_eV": {"edge": {"r²SCAN, whole hole": -0.43, "r²SCAN, half a hole": -0.44, "LAK, whole hole": -0.47}, "mean energy": {"r²SCAN, whole hole": -0.02, "r²SCAN, half a hole": -0.12, "LAK, whole hole": -0.04}}, "run_times": ["r²SCAN ground state, with core levels and field gradients, in VASP, 2 runs (167 to 168 atoms): 677 to 1,204 s each on 16 vCPUs (AMD EPYC, Intel Xeon).", "r²SCAN single point with a core hole, and its absorption at that density, in VASP, 2 runs (167 to 168 atoms): 1,775 to 1,789 s each on 16 vCPUs (AMD EPYC, Intel Xeon).", "r²SCAN single point with half a core hole, and its absorption at that density, in VASP, 2 runs (167 to 168 atoms): 1,961 to 2,133 s each on 16 vCPUs (AMD EPYC).", "LAK single point with a core hole, and its absorption at that density, in VASP, 2 runs (167 to 168 atoms): 2,010 to 2,769 s each on 16 vCPUs (AMD EPYC).", "LAK ground state, with core levels and field gradients, in VASP, 2 runs (167 to 168 atoms): 855 to 1,004 s each on 16 vCPUs (AMD EPYC, Intel Xeon)."]}